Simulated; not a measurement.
{"formula": "ZnInGaO4", "space_group": "R3m", "property": "point defect", "of": {"defect": "Bi on Ga's site"}, "method": {"name": "DD-RSH-CAM supercell at one k-point, with the atoms relaxed from where r²SCAN left them after a search in PBEsol, and corrected for its size, with r²SCAN's changes of energy in a larger supercell of 175 atoms", "program": "VASP 6.6.1, with our DFT code for the band gap and the permittivities, and pydefect 0.10.1 for the correction", "known_error": "This sort of defect wasn't checked systematically, but donors' levels deeper than 0.1 eV were 0.4 eV from measured ones on average, and anion vacancies' 0.2 eV; those tests had no larger supercell and no relaxation in the hybrid. This method failed a later check on impurities of many sorts, though it would have passed without the cases in Ge. It missed 6 of 24 measured levels, and we allowed at most a fifth. With each missed one put at a band edge, it was off by 19% of the gap on average, and a guess of mid-gap by 28%. That leaves out 82 more, which it hadn't settled or hadn't been run for. Of the 17 in hosts other than Ge it missed 3, and was off by 14%, against that guess's 25%."}, "notes": ["Charges from +2 to 0 were calculated, in a supercell of 63 atoms whose images lie 9.9 Å apart. There, at one mean-value k-point, away from Γ, VASP relaxed twelve defect structures with PBEsol, and then, with r²SCAN, the best at each charge that the defect held. A relaxation stops, often at its first step in the second functional, once it is predicted to gain under 4 meV more in the first or 8 meV in the second, and that gain is counted. One that runs out of steps may have up to 50 meV left. The size correction (after Kumagai and Oba) uses a static permittivity of 9.4 to 13.0 by axis.", "Only the nearest neighbours are listed, so longer bonds may be left out.", "In our tests on nine oxides of Zn, Cd or main-group metals, DD-RSH-CAM's gap was always wider than the measured one, by 0.7 eV on average. So this gap may be too wide, and levels may lie nearer one edge or both than is given.", "The remaining notes are on the crystal's structure and ground state.", "The gap of an oxide of Zn, Cd, In or tetravalent Sn in r²SCAN is often half the real one."], "structure": {"cell": {"a": 3.311, "c": 25.764}, "sites": [["Zn", "3a", 0, 0, 0], ["In", "3a", 0, 0, 0.2157], ["Ga", "3a", 0, 0, 0.4316], ["O", "3a", 0, 0, 0.0977], ["O", "3a", 0, 0, 0.3553], ["O", "3a", 0, 0, 0.5074], ["O", "3a", 0, 0, 0.9235]], "relaxed_in": "r²SCAN", "starting_structure": "a calculated one from the Materials Project"}, "values": {"host_band_gap_eV": 4.47, "stable_charges": [2, 1, 0], "further_charges_may_be_stable": true, "transition_levels": [{"charges": "+2/+1", "above_valence_band_eV": 2.11, "below_conduction_band_eV": 2.36}, {"charges": "+1/0", "above_valence_band_eV": 2.52, "below_conduction_band_eV": 1.94}], "capture_of_a_carrier": {"charge_before": 2, "captures": "electron", "zero_phonon_line_eV": 2.36, "relaxation_energy_eV": 1.05, "mean_phonon_energy_meV": 78, "huang_rhys_factor": 13.5, "classical_barrier_to_nonradiative_capture_eV": 0.41, "emission_peak_if_radiative_eV": 1.31, "emission_width_at_300_K_eV": 0.71}}, "ground_state": {"method": "r²SCAN", "program": "our DFT code", "energy_above_hull_meV_per_atom": 22, "magnetic_order": "none"}, "notes_on_the_results": {"notes": ["VASP then relaxed the perfect cell and three of the defect's structures in DD-RSH-CAM, on the same lattice. The perfect cell's atoms moved by up to 0.02 Å, which gained 0.05 eV, and the defect's structures were given the same moves beforehand. The valence-band top is the perfect cell's highest level, moved by r²SCAN's step from its k-point to the true top. The gap of 4.47 eV is DD-RSH-CAM's by our DFT code on r²SCAN's structure, plus the 0.05 eV by which relaxing widened it at the cell's k-point. DD-RSH-CAM's share of exact exchange falls from 100% at short range to 24% at long range, which is the inverse of the crystal's electronic permittivity, and is half way between at 0.3 Å.", "With r²SCAN, VASP also relaxed the states that are stable or nearly so in a larger supercell, of 175 atoms whose images lie 12.8 Å apart, and corrected them likewise. That changed their energies by −0.07 eV at +2, −0.13 eV at +1 and −0.19 eV at 0. DD-RSH-CAM wasn't run in that cell, and its energies at those charges are given the same changes.", "As the Fermi level rises through the gap, the defect's charge goes from +2 to +1, then 0. (+2/+1) lies 2.11 eV above the valence-band top and 2.36 eV below the conduction-band bottom. (+1/0) lies 2.52 eV above the valence-band top and 1.94 eV below the conduction-band bottom. No negative state was found to be stable in the gap.", "Counting from the valence-band top, the study from r²SCAN's energies, in HSE06's gap of 3.0 eV, has (+2/+1) at 1.00 eV; (+1/0) at 1.52 eV. That puts (+2/+1) 2.00 eV and (+1/0) 1.49 eV below HSE06's conduction-band bottom.", "At a charge of +2, it has 5 O at 2.02 Å, where Ga had 5 O at 1.91 to 1.96 Å. At a charge of +1, with one unpaired electron and 81% of the atoms' spin on five O, it has 5 O at 2.10 to 2.14 Å, where Ga had 5 O at 1.91 to 1.96 Å. At a charge of 0, it has 5 O at 2.18 to 2.25 Å, where Ga had 5 O at 1.91 to 1.96 Å.", "The defect's own relaxation in DD-RSH-CAM gained 0.07 eV at +2, 0.03 eV at +1 and 0.03 eV at 0.", "At a charge of +2 the defect can capture an electron from the conduction-band bottom, which frees 2.36 eV. The atoms then move, by 1.2 amu^½ Å in mass-weighted distance, and give 1.05 eV to phonons, so the emission peaks at 1.31 eV. Of that relaxation, 0.31 eV is the correction for the cell's size, mostly for the ions' polarisation beyond it. The motion and its forces are only those within the cell. By the forces that set off that motion, the phonons' mean energy is 78 meV, and so the Huang–Rhys factor is 13. That makes the band 0.67 eV wide at half its height in the cold, and 0.71 eV at 300 K. The two states' parabolas cross 0.41 eV up, which is the classical barrier to capture without light. Any error in DD-RSH-CAM's gap passes into these energies. Stiff modes rule the phonons' mean energy, so the Huang–Rhys factor is a lower bound. This hybrid's light wasn't checked against measurement.", "Spin–orbit coupling is left out, and could move a level in the 6p shell of Bi by half an eV or more, though hardly one in its 6s shell. No run was made at a negative charge, since the search stops where PBEsol shows no level of the defect's own for more electrons, so such a state isn't ruled out.", "The functionals r²SCAN, HSE06 and DD-RSH-CAM agree that this defect can turn positive (a donor level), and that it is stable at a charge of +2, +1 and 0. A level counts here however deep it is, and needn't dope the crystal. Further charges may be stable in each. Of the levels that can be compared, (+2/+1) differs most: r²SCAN, HSE06 and DD-RSH-CAM put it 33%, 34% and 47% of the way up their gaps, and differ by 14% of the gap. These results aren't independent: each hybrid starts from r²SCAN's structures and spins and tries no other charge, and r²SCAN takes HSE06's band edges.", "Across a series of dopants on Ga's site in this crystal, r²SCAN and HSE06 agree on the trend of the levels that both give as values. Among 9 dopants, 36 pairs of those levels have the same charges and lie at least 5% of the gap apart in some functional, and both put 36 of these pairs in the same order. That leaves out any level that one of them doesn't settle, on which they may agree less. On whether a dopant can turn positive, negative, both or neither anywhere in the gap, they agree for 14 of the 14 whose stable charges both give. DD-RSH-CAM has too few of those levels to be compared."]}, "run_times": {"this_property": ["Our DFT code, r²SCAN DFPT permittivity and Born charges with their ground state (7 atoms, 256 k-points, further k-points of its own for the field's response): 12 s on 16 vCPUs (AMD EPYC).", "Our DFT code, RPA@r²SCAN dielectric matrix at one q-point with its ground state (7 atoms, 16 k-points, 732 empty bands, 150 eV screening cutoff): 9 s on 4 vCPUs (AMD EPYC).", "Our DFT code, DD-RSH-CAM single point (7 atoms, 121 k-points): 15 s on 16 vCPUs (AMD EPYC).", "Our DFT code, DD-RSH-CAM's screened stand-in single point with band energies (7 atoms, 121 k-points, bands at 3 k-points): 36 s on 16 vCPUs (AMD EPYC).", "Our DFT code, r²SCAN single point (7 atoms, 121 k-points): 4 s on 4 vCPUs (AMD EPYC).", "Our DFT code, HSE06 single point with band energies (7 atoms, 121 k-points, bands at 3 k-points): 31 s on 16 vCPUs (AMD EPYC).", "Our DFT code, r²SCAN single point with band energies (7 atoms, 432 k-points, bands at 4 k-points): 5 s on 4 vCPUs (AMD EPYC).", "Our DFT code, r²SCAN DFPT Γ-point phonons, permittivity and Born charges with their ground state (7 atoms, 256 k-points, further k-points of its own for the field's response): 15 s on 16 vCPUs (AMD EPYC).", "pydefect, finite-size charge corrections, 14 runs: 2 to 3 s each on 4 vCPUs (AMD EPYC), summing to 33 s.", "Its runs, timed or not, include those on the perfect crystal, and the semilocal search for the defect's structures."]}}